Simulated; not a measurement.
{"material": "amorphous Ge₄₃Sb₁₈Te₃₉", "family": "selector and phase-change alloys", "design": {"base": "Ge", "second": "Sb", "second_percent": 18, "third": "Te", "third_percent": 39, "fourth": null, "fourth_percent": 0}, "nominal_atomic_percent": {"Ge": 43.0, "Sb": 18.0, "Te": 39.0}, "method": "One cell of this glass, which learned potentials quenched from the melt and DFT then relaxed. One cell's values scatter about the glass's. The melts were cooled under a load, which was chosen to bring six trial glasses near their measured densities. So fast a quench leaves more disorder than a real glass has, and the composition may really crystallise or unmix. The cells were relaxed in r²SCAN+rVV10 at one k-point, without spin, first by VASP and then more tightly by our DFT code, which moved this cell's atoms by up to 0.30 Å. The density, the neighbours, the spectrum and HSE06's levels are our DFT code's, of the cells as it left them. The moduli, the formation energy and any dielectric constant are VASP's, of the cells as VASP had left them. A cell counts as relaxed if no force is over 0.15 eV/Å. A learned potential proposes how the ions follow a strain or a field, and directions in which it slides are pinned. That can leave one cell's modulus a fifth too high. The moduli are Voigt's averages, an upper bound. Neighbours are counted within 0.4 Å of the sum of their covalent radii but not across four-membered rings, and their means are over the atoms. The mean bond length averages each kind of bond's median. The formation energy is from the elements' crystals and molecules, whose runs had their own cutoff and k-meshes, with no correction. The electrons' responses are plain r²SCAN's. The spectrum is our DFT code's, of independent electrons on a 2×2×2 mesh, with the empty bands raised by HSE06's shift. Tauc's line is fitted where α is 100,000 to 400,000 per cm. The index is at 1550 nm, from that spectrum alone. The index leaves out the defects' absorption, below the Tauc gap or under 0.25 eV in r²SCAN. A nearly gapless cell's index can be a fifth from the others'. In plain r²SCAN this cell's gap is 0.35 eV at Γ, but it has none on the spectrum's mesh, so a gap at Γ overstates its band gap.", "check_against_measurements": {"summary": "Against measurements on chalcogenide films and glasses, this method's mean error, and its root-mean-square error in a change, were: density 3% low and 4% (32 cases, and 1 with no value); Young's modulus 14% low and 20% (32 cases); index 7% high and 11% (18 cases); dielectric constant κ 4% high and 24% (8 cases, and 2 with no value); Tauc gap 22% low and 29% (27 cases). Over amorphous materials of all sorts, they were 1% high and 2% for 50 bond lengths, and 1% high and 13% for 53 coordination numbers. Between like materials the Tauc gap did no better than predicting no change. There were too few cases to judge dielectric constant κ. No formation energy or thermal conductivity was compared. The check didn't have our DFT code's relaxation, spectra and levels, so the errors with those are untested.", "properties": {"density": {"bar": "met", "least_change_taken_as_resolved": "10%"}, "Young's modulus": {"bar": "missed, with an error in a change of 20%, against a bar of 13% and 44% for predicting no change", "least_change_taken_as_resolved": "22%"}, "refractive index": {"bar": "missed, with an error in a change of 11%, against a bar of 3.5% and 22% for predicting no change", "least_change_taken_as_resolved": "13%"}, "mean bond length": {"bar": "missed, with an error in a change of 2.7% among films, against a bar of 2% and 22% for predicting no change", "least_change_taken_as_resolved": "4%"}, "mean coordination number": {"bar": "missed, with an error in a change of 13% (15% among films), against a bar of 10% and 69% for predicting no change", "least_change_taken_as_resolved": "17%"}}, "failed": {"Tauc gap, between like materials": "an error in a change of 29%, against a bar of 9% and 24% for predicting no change"}}, "atoms_in_the_cell": {"Ge": 43, "Sb": 18, "Te": 39}, "density_g_per_cm3": 5.739, "youngs_modulus_gpa": null, "mean_coordination": 3.18, "mean_bond_length_angstrom": 2.715, "formation_energy_ev_per_atom": 0.089, "refractive_index": 5.267, "bulk_modulus_gpa": null, "shear_modulus_gpa": null, "hse06_gap_between_levels_at_gamma_ev": 0.478, "failures": ["It gave no response to a field. As VASP had left it, its gap in r²SCAN is under 0.25 eV, which is too narrow for a finite field."], "structure_from_the_learned_potential": {"cubic_cell_side_angstrom": 14.371, "positions_angstrom": {"Ge": [[7.354, 1.801, 7.348], [5.02, 4.347, 2.072], [7.862, 1.794, 11.312], [2.688, 0.017, 0.293], [8.379, 14.026, 6.667], [12.397, 7.466, 4.832], [7.906, 3.618, 13.066], [5.76, 0.77, 10.522], [13.353, 5.375, 3.693], [6.677, 8.437, 0.103], [5.169, 11.28, 13.324], [1.384, 5.024, 4.356], [9.146, 14.115, 12.022], [10.894, 7.75, 6.823], [11.926, 7.526, 9.051], [11.924, 8.109, 0.748], [13.235, 11.33, 6.142], [11.09, 5.719, 10.458], [0.818, 5.823, 10.517], [13.123, 5.827, 11.884], [13.572, 4.469, 7.714], [10.876, 1.524, 8.644], [9.023, 5.101, 9.011], [12.231, 3.275, 4.474], [3.328, 4.992, 12.839], [10.418, 3.798, 13.821], [1.527, 8.724, 13.639], [10.288, 12.76, 1.545], [4.713, 13.393, 4.438], [8.737, 2.635, 9.186], [13.719, 12.467, 3.918], [13.317, 6.027, 1.282], [2.739, 3.597, 2.736], [6.554, 2.473, 2.828], [10.972, 8.474, 3.076], [2.739, 11.463, 2.166], [12.976, 4.335, 13.845], [8.394, 7.742, 6.242], [9.651, 7.21, 11.802], [10.489, 1.581, 3.752], [9.21, 11.624, 12.778], [5.34, 4.492, 6.011], [9.066, 1.001, 1.305]], "Sb": [[2.292, 11.464, 11.791], [2.449, 11.424, 6.208], [0.046, 6.981, 8.257], [8.788, 9.623, 10.944], [0.934, 2.986, 13.084], [3.376, 7.015, 7.493], [8.494, 12.083, 8.576], [0.146, 9.081, 5.317], [4.766, 1.52, 8.093], [0.504, 10.187, 9.698], [0.827, 12.54, 14.063], [7.661, 10.63, 3.835], [1.411, 3.462, 6.578], [2.722, 7.343, 4.653], [2.018, 14.113, 10.547], [1.873, 3.418, 9.96], [1.157, 1.89, 1.44], [11.904, 9.969, 10.068]], "Te": [[2.727, 7.351, 11.575], [11.537, 11.415, 13.954], [6.079, 9.024, 11.88], [11.162, 4.408, 6.627], [1.77, 13.531, 3.877], [3.508, 9.686, 8.337], [10.9, 1.017, 13.609], [14.099, 1.634, 5.336], [8.544, 7.481, 3.578], [12.411, 14.283, 2.408], [10.808, 13.571, 10.026], [4.727, 13.289, 1.403], [7.796, 3.513, 5.419], [1.483, 6.66, 1.062], [14.254, 10.158, 2.657], [4.496, 4.25, 10.452], [6.397, 6.521, 7.623], [4.21, 2.021, 4.337], [4.078, 9.316, 0.553], [4.355, 10.51, 4.165], [9.588, 3.72, 1.966], [3.775, 1.053, 12.401], [9.7, 6.813, 14.369], [7.14, 10.079, 6.588], [5.601, 5.565, 14.195], [14.144, 0.259, 12.216], [5.301, 6.225, 3.886], [7.534, 5.725, 11.177], [13.153, 8.394, 12.484], [13.079, 2.638, 9.63], [0.151, 12.558, 8.111], [7.6, 11.232, 0.43], [7.55, 13.574, 4.198], [4.639, 13.116, 7.265], [10.542, 11.022, 3.725], [6.383, 12.584, 10.522], [6.663, 1.417, 0.087], [10.964, 0.147, 6.351], [10.971, 10.53, 7.27]]}}, "structure_relaxed_by_dft": {"cubic_cell_side_angstrom": 14.387, "positions_angstrom": {"Ge": [[7.467, 1.845, 7.261], [5.097, 4.559, 2.186], [8.068, 1.56, 10.939], [2.474, 0.173, 0.46], [8.319, 14.007, 6.535], [12.57, 7.364, 4.822], [8.283, 3.297, 12.68], [5.732, 0.858, 10.445], [13.51, 5.249, 3.684], [6.566, 8.648, 0.177], [5.014, 11.393, 13.042], [1.447, 4.891, 4.494], [9.376, 14.016, 11.819], [10.972, 7.7, 6.734], [11.914, 7.51, 8.999], [12.054, 7.956, 0.693], [13.238, 11.411, 6.167], [11.076, 5.715, 10.425], [0.818, 5.741, 10.565], [13.088, 5.67, 11.865], [13.655, 4.515, 7.779], [11.362, 1.491, 8.24], [9.033, 4.97, 9.081], [12.413, 3.121, 4.464], [3.466, 4.906, 12.948], [10.398, 4.062, 13.955], [1.431, 8.636, 13.765], [10.242, 12.993, 1.257], [4.79, 13.33, 4.428], [9.131, 2.471, 8.959], [13.759, 12.571, 3.909], [13.412, 5.882, 1.266], [2.789, 3.663, 2.776], [6.556, 2.724, 3.222], [11.124, 8.345, 3.037], [2.769, 11.689, 2.127], [12.993, 4.21, 13.853], [8.421, 7.493, 6.336], [9.582, 7.218, 11.725], [10.759, 1.369, 3.56], [9.127, 11.59, 12.602], [5.249, 4.616, 6.205], [8.328, 1.44, 1.762]], "Sb": [[2.163, 11.577, 11.828], [2.41, 11.421, 6.15], [0.039, 7.024, 8.342], [8.611, 9.598, 10.781], [0.955, 2.907, 13.237], [3.328, 7.124, 7.713], [8.559, 12.127, 8.533], [0.159, 9.163, 5.351], [4.87, 1.524, 7.94], [0.305, 10.267, 9.804], [0.804, 12.494, 14.236], [7.8, 10.32, 3.706], [1.516, 3.368, 6.736], [2.656, 7.268, 4.813], [1.967, 14.281, 10.693], [1.833, 3.277, 10.087], [0.967, 2.062, 1.697], [11.75, 10.004, 9.926]], "Te": [[2.698, 7.265, 11.687], [11.339, 11.212, 13.919], [5.989, 9.027, 11.893], [11.273, 4.325, 6.576], [1.753, 13.647, 3.962], [3.54, 9.841, 8.36], [10.681, 0.779, 13.803], [14.049, 1.518, 5.768], [8.72, 7.357, 3.594], [12.591, 14.188, 2.106], [11.02, 13.542, 9.805], [4.697, 13.559, 1.472], [7.757, 3.829, 5.463], [1.557, 6.604, 1.189], [14.275, 10.243, 2.716], [4.574, 4.029, 10.607], [6.173, 6.594, 7.922], [4.269, 2.027, 4.411], [4.006, 9.566, 0.502], [4.296, 10.551, 4.135], [9.655, 3.826, 2.053], [3.803, 0.897, 12.604], [9.717, 6.803, 14.312], [7.212, 9.935, 6.447], [5.613, 5.89, 14.34], [14.114, 0.345, 12.402], [5.292, 6.425, 4.088], [7.517, 5.502, 11.317], [13.198, 8.287, 12.441], [13.127, 3.042, 9.952], [0.123, 12.623, 8.155], [7.387, 11.606, 0.143], [7.511, 13.331, 4.136], [4.557, 13.132, 7.395], [10.579, 10.86, 3.597], [6.418, 12.648, 10.351], [6.494, 2.212, 14.255], [10.843, 14.224, 5.965], [10.954, 10.485, 7.115]]}}, "structure_as_vasp_had_left_it": {"cubic_cell_side_angstrom": 14.41, "positions_angstrom": {"Ge": [[7.473, 1.868, 7.303], [5.109, 4.556, 2.196], [8.117, 1.561, 11.014], [2.578, 0.123, 0.322], [8.318, 14.045, 6.584], [12.561, 7.38, 4.816], [8.255, 3.313, 12.745], [5.831, 0.782, 10.429], [13.509, 5.265, 3.67], [6.584, 8.593, 0.178], [5.021, 11.529, 13.335], [1.43, 4.894, 4.468], [9.424, 14.038, 11.886], [10.967, 7.724, 6.737], [11.915, 7.539, 9.004], [12.099, 8.049, 0.683], [13.253, 11.412, 6.176], [11.094, 5.738, 10.438], [0.825, 5.764, 10.56], [13.115, 5.696, 11.876], [13.673, 4.545, 7.76], [11.372, 1.49, 8.284], [9.038, 4.981, 9.11], [12.392, 3.152, 4.47], [3.454, 4.899, 12.959], [10.395, 4.08, 13.992], [1.481, 8.649, 13.788], [10.284, 13.006, 1.292], [4.771, 13.34, 4.533], [9.141, 2.48, 9.007], [13.795, 12.585, 3.928], [13.442, 5.93, 1.261], [2.804, 3.662, 2.761], [6.557, 2.71, 3.232], [11.122, 8.371, 3.026], [2.739, 11.714, 2.164], [13.007, 4.245, 13.884], [8.414, 7.485, 6.352], [9.584, 7.218, 11.748], [10.765, 1.373, 3.561], [9.161, 11.594, 12.644], [5.239, 4.617, 6.206], [8.336, 1.417, 1.776]], "Sb": [[2.224, 11.61, 11.808], [2.378, 11.386, 6.175], [0.026, 7.064, 8.34], [8.585, 9.598, 10.831], [0.952, 2.979, 13.192], [3.301, 7.113, 7.702], [8.547, 12.128, 8.563], [0.157, 9.162, 5.356], [4.866, 1.538, 7.996], [0.307, 10.258, 9.848], [0.825, 12.52, 14.178], [7.804, 10.369, 3.749], [1.517, 3.378, 6.715], [2.647, 7.274, 4.78], [1.958, 14.323, 10.63], [1.838, 3.293, 10.035], [1.082, 2.02, 1.568], [11.776, 10.026, 9.973]], "Te": [[2.735, 7.27, 11.696], [11.386, 11.23, 13.962], [5.987, 9.071, 11.951], [11.262, 4.355, 6.588], [1.768, 13.674, 3.97], [3.537, 9.835, 8.352], [10.74, 0.797, 13.843], [14.057, 1.541, 5.732], [8.705, 7.407, 3.589], [12.632, 14.215, 2.141], [11.032, 13.561, 9.839], [4.727, 13.489, 1.367], [7.763, 3.839, 5.484], [1.59, 6.589, 1.179], [14.306, 10.261, 2.71], [4.588, 4.05, 10.611], [6.124, 6.585, 7.95], [4.263, 2.012, 4.413], [4.022, 9.527, 0.57], [4.301, 10.568, 4.15], [9.608, 3.837, 2.065], [3.845, 0.981, 12.475], [9.754, 6.855, 14.341], [7.214, 9.951, 6.496], [5.614, 5.858, 14.355], [14.155, 0.367, 12.377], [5.299, 6.434, 4.086], [7.512, 5.509, 11.341], [13.267, 8.328, 12.418], [13.177, 3.065, 9.947], [0.132, 12.616, 8.154], [7.498, 11.495, 0.235], [7.496, 13.382, 4.19], [4.554, 13.185, 7.356], [10.593, 10.894, 3.624], [6.393, 12.607, 10.411], [6.461, 2.162, 14.291], [10.844, 14.284, 6.005], [10.967, 10.516, 7.147]]}}, "notes_on_the_results": {"why_null": "Values of youngs_modulus_gpa, bulk_modulus_gpa and shear_modulus_gpa that aren't known to be sound are left out."}, "run_times": ["melt and quench on a learned NEP in LAMMPS, and an anneal on PET-MAD-S 1.6, 6 runs (100 atoms): 1,069 to 1,097 s each on 4 vCPUs (AMD EPYC).", "r²SCAN+rVV10 relaxation in our DFT code, 6 runs (100 atoms): 68 to 133 s each on 8 vCPUs (AMD EPYC, Intel Xeon).", "r²SCAN optical spectrum and HSE06 levels in our DFT code, 6 runs (100 atoms): 110 to 172 s each on 16 vCPUs (AMD EPYC, Intel Xeon)."]}